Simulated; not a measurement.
{"formula": "Na2SrPbBr6", "space_group": "R3", "property": "band gap", "method": {"name": "HSE06, without phonons or spin–orbit coupling, but for the values that name the coupling", "program": "dft", "known_error": "In our tests on ten halides of Tl or Pb, HSE06 without spin–orbit coupling missed the measured gap by 0.3 eV on average, either way."}, "notes": ["HSE06's band edges were sought on its k-mesh, at points where the ground state's bands lie at or near their edges, and where its own levels pointed to a narrower gap. So a place that symmetry doesn't fix is usually taken from those bands, and is only rough.", "The change that spin–orbit coupling makes to the gap is from HSE06 made self-consistent with it.", "In our tests on five halides of Tl or Pb, HSE06's gap with the coupling was 0.4 to 1.0 eV narrower than the measured one.", "Coordinates of k are in the reciprocal axes of the conventional cell."], "structure": {"cell": {"a": 7.502, "c": 20.097}, "sites": [["Na", "3a", 0, 0, 0], ["Na", "3a", 0, 0, 0.4994], ["Sr", "3a", 0, 0, 0.1973], ["Pb", "3a", 0, 0, 0.6964], ["Br", "9b", 0.019, 0.3136, 0.596], ["Br", "9b", 0.0189, 0.7041, 0.0954]], "relaxed_in": "r²SCAN+rVV10", "starting_structure": "a calculated one from the Alexandria database"}, "values": {"band_gap_eV": 4.78, "gap_type": "indirect", "valence_top_at": "near k = (0.29, −0.1, 0.17)", "conduction_bottom_at": "zone-boundary point k = (0, 0, 1.5)", "least_direct_gap_eV": 4.83, "least_direct_gap_at": "zone-boundary point k = (0, 0, 1.5)", "band_gap_with_spin_orbit_eV": 4.02, "least_direct_gap_with_spin_orbit_eV": 4.08}, "ground_state": {"method": "r²SCAN+rVV10", "program": "dft", "energy_above_hull_meV_per_atom": 36, "band_gap_eV": 4.25, "band_gap_with_spin_orbit_eV": 3.49, "magnetic_order": "none"}, "run_times": {"this_property": ["HSE06 single point with band energies, 2 runs (10 atoms, 16 k-points, bands at 4 k-points): 32 to 37 s each on 16 vCPUs (Intel Xeon).", "HSE06+SOC single point with band energies (10 atoms, 16 k-points, bands at 4 k-points): 2.9 min on 16 vCPUs (Intel Xeon).", "Together these used 65 vCPU-minutes."]}}